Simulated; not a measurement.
{"formula": "Rb3IrO4", "space_group": "I4/mmm", "property": "effective masses", "method": {"name": "r²SCAN without spin–orbit coupling or phonons, as the bare bands' conductivity masses, averaged over each edge's carriers at 300 K", "program": "The DFT code and BoltzTraP2 26.3.1", "known_error": "We have no test on magnets or on bands as narrow as its holes', whose masses depend strongly on the functional, and whose real carriers often hop as small polarons."}, "notes": ["A carrier's mass is the harmonic mean over directions.", "The distance to the next band is the least at one k-point, among the states within 0.1 eV of the edge.", "The masses are averaged over magnetic domains.", "Spin–orbit coupling on its heavy atoms can change the masses markedly.", "The moments are held in their order, which a real crystal may have lost at 300 K. Another order, even of nearly the same energy, can halve or double a heavy mass.", "The remaining notes are on the crystal's structure and ground state.", "The magnetic orders were compared without spin–orbit coupling, which is strong on Ir, and can change which is lowest.", "r²SCAN can choose the wrong magnetic order, or give one to a crystal that really has none."], "caution": "Some of these results are doubtful; see the notes after them.", "values": {"electron_mass_mₑ": 2.2, "electron_masses_by_direction_mₑ": {"in the ab plane": 1.9, "along c": 3.2}, "electron_density_of_states_mass_mₑ": 2.0, "effective_density_of_conduction_states_at_300_K_per_cm3": 6.9e+19, "distance_to_the_next_conduction_band_of_its_spin_eV": 0.43, "hole_mass_mₑ": 17, "hole_masses_by_direction_mₑ": {"in the ab plane": 19, "along c": 14}, "hole_density_of_states_mass_mₑ": 21, "effective_density_of_valence_states_at_300_K_per_cm3": 2.4e+21, "distance_to_the_next_valence_band_of_its_spin_eV": 0.0}, "structure": {"cell": {"a": 6.542, "c": 7.416}, "sites": [["Rb", "2a", 0, 0, 0], ["Rb", "4d", 0, 0.5, 0.25], ["Ir", "2b", 0, 0, 0.5], ["O", "8h", 0.2999, 0.2999, 0]], "relaxed_in": "r²SCAN", "starting_structure": "a calculated one, made by putting other elements into a structure from the Materials Project or the Crystallography Open Database and relaxing it with the learned potential PET-OMat"}, "ground_state": {"method": "r²SCAN", "program": "dft", "energy_above_hull_meV_per_atom": 0, "magnetic_order": "antiferromagnetic", "kind_of_order_is_decided_in_this_method": false}, "notes_on_the_results": {"notes": ["The gap of these bands, 0.53 eV, is well under HSE06's, 1.74, but HSE06 can overstate the gaps of such compounds, so either may be the nearer.", "The real crystal may be a metal, without these band edges.", "The magnetic cell is twice as large as the crystal's primitive cell. That folds the bands, so the next band can be the same one, brought from another wavevector.", "The remaining notes are on the crystal's structure and ground state.", "The magnetic order is undecided, since the lowest states are too close to rank with confidence.", "The gap depends on the order: in r²SCAN and on the same k-points, another state, with a net moment of 2.0 μB per formula unit, has a gap that is 0.18 eV narrower.", "Without a U, the gap in r²SCAN of a compound with moments on an open d shell can be several times too narrow."]}, "run_times": {"this_property": ["r²SCAN single point with band energies, 5 runs (16 atoms, 128 k-points, spin-polarised): from 16 s (bands at 48 k-points) to 44 s (bands at 320 k-points) on 16 vCPUs (AMD EPYC), summing to 2.5 min.", "BoltzTraP2, band interpolation and Boltzmann transport (16 atoms, 6 bands, 364 irreducible k-points): 6 s on 4 vCPUs (AMD EPYC).", "Together these used 40 vCPU-minutes."]}}